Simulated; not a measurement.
{"material": "amorphous SiO₂/largely crystalline HfO₂ with an oxide layer of 50% Tb and 50% W", "family": "dipole layers between amorphous silica and largely crystalline hafnia", "design": {"dopant": "W", "codopant": "Tb", "share": 50}, "added_cations_1e14_per_cm2": {"Tb": 3.63, "W": 3.63}, "method": "Learned potentials made this structure. NEP89 quenched the two films, and PET-MAD relaxed them, and then, with every mass set to 25 u, melted the middle of the stack at 5000 K, held it at 3200 K for 4.5 ps, cooled it to 1400 K in 9 ps and then to 100 K, and relaxed it. r²SCAN in our DFT code at 500 eV (PAW, Γ point, dipole correction) then relaxed it for up to 12 steps, towards 0.12 eV/Å. Atoms tagged 0 stayed where the potentials put them, and those tagged 2 moved as one body. The undoped stacks' and crystalline oxides' values were calculated beforehand in our DFT code, with the same PAW files. A threshold shift is the vacuum step of a blank, which is the same stack with a layer of HfO₂, less this stack's. The learned potential is poor for open 4f shells, so it melted Y in place of Tb, and only the DFT relaxation tells the two apart. There Tb is trivalent, with its 4f electrons held in the core, so their levels are left out of the gap.", "check_against_measurements": "This method missed its check: for six elements, differences between mean shifts were 0.32 V off, where 0.25 was allowed and predicting no change gives 0.44. That supports a large change's direction, and not its size. The other quantities are unchecked. No measured shift was compared for Tb. No measured shift was compared for W.", "limits": "There is no silicon channel, gate metal or fixed charge, and the layer was put at the interface by hand. The potentials have no explicit long-range electrostatics. PET-MAD's energies favour large dipoles more than r²SCAN's do, so it probably exaggerates differences between layers. The slab's free faces can set its gap. The melt's height is fixed by an assumed volume for each oxide, which the added thickness mostly repeats.", "note": "This is one small glass. Its step scatters from glass to glass by 0.6 to 1.2 V, depending on the layer, so only the mean of many is a prediction. A state's shares are as our DFT code divides it among the atoms, and another division would give other shares.", "caution": "Some of these results are doubtful; see the notes after them.", "zero_of_the_shifts": "The blank only adds HfO₂ to HfO₂, which should shift nothing, yet its vacuum step lies 0.26 ± 0.05 V from that of the stack with no layer, for an unknown cause. So the zero of these shifts is unsure by about that much, and those from the blank were mostly more negative than the measured ones. This layer's mean shift is negative from the blank and positive from the stack with no layer, so the calculation doesn't show which way it moves a threshold.", "threshold_shift_of_all_cells_V": {"mean": -0.208, "standard_error": 0.063, "cells": 125, "mean_from_the_stack_with_no_layer": 0.048}, "left_out_of_the_mean_because": "the gap was under 0.2 eV", "r2SCAN": {"vacuum_step_hafnia_less_silica_eV": -3.413, "slab_gap_eV": 0.022, "highest_filled_state_shares": {"O": 0.96, "Si": 0.04, "Hf": 0.0, "W": 0.0, "Tb": 0.0}, "lowest_empty_state_shares": {"O": 0.35, "Si": 0.0, "Hf": 0.07, "W": 0.58, "Tb": 0.0}, "threshold_shift_V": 1.773, "largest_force_left_eV_per_angstrom": 0.109, "dopants": {"Tb": {"effective_coordination_number": 5.17, "oxygen_bond_angstrom": 2.26, "share_of_its_oxygens_on_Si": 0.38, "share_of_its_oxygens_on_Hf": 0.44}, "W": {"effective_coordination_number": 4.24, "oxygen_bond_angstrom": 1.827, "share_of_its_oxygens_on_Si": 0.22, "share_of_its_oxygens_on_Hf": 0.39}}, "Si_O_Si_bridges": 42, "oxygens_on_one_Si": 12, "O_O_bonds": 0}, "structure_from_the_learned_potentials": {"cell_angstrom": [10.5, 10.5, 30.0], "elements": "O O Si O Si O Si O O O O Si O Si O O Si O O O O O O Si O O O O Si O O O Si Si Si O O Si O O Si O Si O O Si Si O O Si O Si Si O Si Si O O O O O O O O O O O Si O O Si Si O O Hf Hf O O O Hf Hf O O O O Hf Hf O Hf O Hf Hf O O O O O O O Hf Hf O O O O O O O O O Hf Hf O O O Hf Hf O O Hf O Hf O O O O Hf O Hf Hf O Hf Hf O O O O O Hf O Hf O O O O O O W W Tb O Tb O O O O O O W O O O O O O Tb Tb W O O", "tags": "00001100111011010101000000110000100001011011001110101111010001100100101011122122111212212221211121221111211112211212122221222111222112221212122111111111111111111111111111", "positions_angstrom": [[2.664, 7.051, 7.473], [5.564, 3.476, 7.945], [6.219, 0.589, 6.975], [2.446, 10.055, 8.885], [4.914, 4.067, 11.874], [8.387, 1.629, 13.161], [6.163, 3.412, 6.444], [1.375, 8.033, 5.441], [0.41, 0.239, 12.442], [6.8, 6.706, 10.115], [8.012, 5.374, 15.491], [8.824, 4.387, 7.262], [5.006, 5.706, 11.814], [5.574, 9.625, 12.644], [7.292, 1.156, 8.087], [0.803, 5.626, 11.18], [5.41, 6.345, 5.951], [4.171, 7.137, 9.804], [6.736, 7.254, 5.642], [0.046, 9.974, 10.006], [0.376, 8.959, 7.692], [8.032, 5.595, 7.942], [9.531, 3.603, 8.503], [0.558, 3.048, 8.525], [3.46, 4.846, 8.523], [6.916, 9.828, 6.24], [4.145, 9.876, 13.384], [6.125, 0.42, 11.806], [0.179, 8.973, 6.094], [4.008, 6.889, 5.257], [3.392, 2.081, 8.545], [5.607, 4.732, 5.627], [2.282, 3.625, 13.654], [7.649, 8.38, 6.432], [3.836, 6.4, 8.4], [9.908, 4.815, 6.122], [5.872, 1.86, 5.978], [6.728, 6.312, 15.814], [5.21, 6.528, 7.549], [1.382, 7.764, 9.789], [0.255, 4.098, 11.347], [7.77, 8.082, 8.043], [5.388, 6.946, 10.858], [9.382, 6.853, 9.806], [9.162, 8.438, 5.795], [3.307, 0.58, 7.922], [7.983, 6.81, 8.998], [5.258, 5.67, 15.284], [9.214, 4.112, 11.741], [0.934, 4.253, 6.016], [3.601, 3.666, 12.785], [4.21, 3.451, 8.809], [7.605, 0.394, 12.547], [6.867, 9.872, 13.759], [1.107, 9.201, 9.072], [10.143, 9.691, 11.533], [0.987, 2.714, 5.395], [4.646, 3.477, 10.394], [1.383, 4.032, 7.546], [1.86, 5.415, 5.383], [4.829, 0.07, 7.671], [0.882, 3.181, 10.128], [8.536, 9.909, 11.702], [2.594, 0.757, 6.468], [7.766, 3.491, 6.463], [6.191, 3.58, 12.693], [0.278, 0.039, 5.587], [2.464, 6.873, 5.853], [5.492, 8.262, 11.834], [0.528, 1.597, 7.776], [0.228, 7.049, 10.676], [1.073, 1.298, 6.246], [6.582, 9.928, 17.09], [3.103, 6.505, 17.339], [8.848, 5.01, 20.621], [2.47, 8.66, 24.323], [1.0, 8.662, 22.929], [4.948, 10.472, 20.992], [8.97, 8.671, 22.722], [2.472, 1.658, 24.322], [9.03, 8.702, 20.605], [10.206, 10.382, 21.01], [2.41, 10.498, 20.719], [1.324, 10.411, 24.743], [2.396, 3.406, 20.875], [2.471, 5.156, 24.32], [10.388, 3.409, 23.207], [0.717, 3.332, 17.289], [7.725, 5.161, 24.307], [3.769, 6.908, 24.692], [5.134, 6.91, 23.217], [3.646, 1.724, 20.62], [3.768, 10.409, 24.698], [8.821, 0.196, 15.442], [10.278, 1.652, 19.238], [3.293, 7.659, 15.09], [8.971, 1.66, 22.725], [9.433, 3.112, 15.422], [1.003, 5.158, 22.924], [5.132, 10.41, 23.219], [3.328, 5.257, 20.655], [0.378, 6.329, 16.977], [2.403, 1.816, 18.934], [2.333, 7.117, 20.54], [3.717, 8.664, 22.736], [6.77, 7.757, 15.053], [9.73, 6.806, 20.979], [4.892, 3.459, 21.122], [5.274, 1.871, 19.213], [6.246, 8.661, 22.923], [5.135, 3.409, 23.216], [0.95, 3.378, 19.386], [10.12, 3.427, 21.063], [6.248, 1.658, 22.93], [1.752, 5.209, 19.228], [10.39, 6.91, 23.205], [3.527, 8.776, 20.536], [9.021, 6.913, 24.675], [6.578, 10.408, 24.741], [7.723, 8.661, 24.308], [8.974, 5.162, 22.722], [5.926, 6.968, 19.195], [1.324, 3.41, 24.743], [9.02, 10.413, 24.685], [3.72, 1.657, 22.736], [10.413, 8.626, 19.1], [1.046, 10.397, 19.157], [4.83, 6.916, 21.02], [7.726, 1.659, 24.312], [10.386, 10.413, 23.21], [3.768, 3.405, 24.692], [9.776, 4.761, 16.759], [8.793, 1.494, 20.599], [6.248, 5.161, 22.922], [6.579, 3.413, 24.738], [1.327, 6.907, 24.738], [7.02, 5.441, 20.013], [9.019, 3.412, 24.678], [1.36, 7.145, 18.573], [3.72, 5.156, 22.736], [6.358, 10.284, 19.361], [1.002, 1.661, 22.927], [6.58, 6.912, 24.736], [7.636, 10.35, 20.942], [4.936, 8.75, 19.062], [6.456, 6.531, 17.37], [0.775, 0.505, 17.169], [3.532, 5.552, 15.905], [3.131, 9.408, 14.866], [8.089, 3.8, 13.501], [0.934, 3.502, 12.761], [0.036, 1.288, 14.127], [3.691, 10.448, 16.186], [2.314, 5.039, 14.589], [6.872, 3.577, 17.88], [1.471, 9.863, 14.665], [3.625, 3.945, 16.608], [2.071, 2.349, 14.637], [7.65, 9.295, 15.827], [2.382, 8.909, 18.674], [10.423, 8.107, 11.889], [7.409, 8.322, 19.488], [4.741, 4.988, 19.118], [7.891, 1.011, 18.752], [7.537, 3.153, 20.552], [2.488, 1.872, 16.738], [9.35, 1.582, 17.174], [6.079, 3.627, 19.417], [8.759, 8.342, 16.697], [9.509, 4.56, 18.749]]}, "structure_after_r2SCAN": {"cell_angstrom": [10.5, 10.5, 30.0], "elements": "O O Si O Si O Si O O O O Si O Si O O Si O O O O O O Si O O O O Si O O O Si Si Si O O Si O O Si O Si O O Si Si O O Si O Si Si O Si Si O O O O O O O O O O O Si O O Si Si O O Hf Hf O O O Hf Hf O O O O Hf Hf O Hf O Hf Hf O O O O O O O Hf Hf O O O O O O O O O Hf Hf O O O Hf Hf O O Hf O Hf O O O O Hf O Hf Hf O Hf Hf O O O O O Hf O Hf O O O O O O W W Tb O Tb O O O O O O W O O O O O O Tb Tb W O O", "tags": "00001100111011010101000000110000100001011011001110101111010001100100101011122122111212212221211121221111211112211212122221222111222112221212122111111111111111111111111111", "positions_angstrom": [[2.664, 7.051, 7.473], [5.564, 3.476, 7.945], [6.219, 0.589, 6.975], [2.446, 10.055, 8.885], [4.9, 4.009, 11.864], [8.368, 1.538, 13.136], [6.163, 3.412, 6.444], [1.375, 8.033, 5.441], [0.41, 0.182, 12.376], [6.81, 6.67, 10.101], [7.998, 5.236, 15.421], [8.824, 4.387, 7.262], [5.05, 5.64, 11.812], [5.556, 9.55, 12.608], [7.292, 1.156, 8.087], [0.789, 5.606, 11.187], [5.41, 6.345, 5.951], [4.166, 7.104, 9.822], [6.736, 7.254, 5.642], [0.015, 9.939, 9.964], [0.376, 8.959, 7.692], [8.032, 5.595, 7.942], [9.531, 3.603, 8.503], [0.558, 3.048, 8.525], [3.46, 4.846, 8.523], [6.916, 9.828, 6.24], [4.128, 9.77, 13.359], [6.088, 0.358, 11.79], [0.179, 8.973, 6.094], [4.008, 6.889, 5.257], [3.392, 2.081, 8.545], [5.607, 4.732, 5.627], [2.234, 3.535, 13.6], [7.649, 8.38, 6.432], [3.836, 6.4, 8.4], [9.908, 4.815, 6.122], [5.872, 1.86, 5.978], [6.688, 6.149, 15.706], [5.21, 6.528, 7.549], [1.391, 7.756, 9.794], [0.232, 4.076, 11.313], [7.77, 8.082, 8.043], [5.4, 6.88, 10.843], [9.386, 6.839, 9.795], [9.162, 8.438, 5.795], [3.307, 0.58, 7.922], [7.987, 6.807, 8.984], [5.232, 5.48, 15.188], [9.181, 4.08, 11.661], [0.934, 4.253, 6.016], [3.558, 3.649, 12.752], [4.21, 3.451, 8.809], [7.578, 0.322, 12.496], [6.856, 9.773, 13.71], [1.116, 9.188, 9.058], [10.119, 9.643, 11.479], [0.987, 2.714, 5.395], [4.639, 3.439, 10.39], [1.383, 4.032, 7.546], [1.86, 5.415, 5.383], [4.829, 0.07, 7.671], [0.898, 3.167, 10.122], [8.513, 9.848, 11.658], [2.594, 0.757, 6.468], [7.766, 3.491, 6.463], [6.136, 3.448, 12.699], [0.278, 0.039, 5.587], [2.464, 6.873, 5.853], [5.512, 8.18, 11.832], [0.528, 1.597, 7.776], [0.229, 7.026, 10.658], [1.073, 1.298, 6.246], [6.582, 9.702, 17.001], [3.117, 6.337, 17.306], [8.82, 4.758, 20.508], [2.433, 8.415, 24.218], [0.962, 8.418, 22.824], [4.914, 10.205, 20.932], [8.933, 8.426, 22.617], [2.434, 1.413, 24.217], [9.005, 8.46, 20.486], [10.181, 10.144, 20.916], [2.386, 10.28, 20.612], [1.287, 10.166, 24.638], [2.386, 3.172, 20.776], [2.434, 4.911, 24.215], [10.35, 3.164, 23.102], [0.706, 3.13, 17.202], [7.687, 4.916, 24.202], [3.732, 6.664, 24.588], [5.096, 6.665, 23.112], [3.652, 1.492, 20.5], [3.73, 10.164, 24.593], [8.815, 0.016, 15.376], [10.262, 1.437, 19.154], [3.27, 7.468, 15.031], [8.933, 1.415, 22.62], [9.396, 2.966, 15.36], [0.965, 4.914, 22.819], [5.094, 10.165, 23.114], [3.31, 5.022, 20.542], [0.399, 6.13, 16.892], [2.383, 1.596, 18.846], [2.317, 6.897, 20.444], [3.679, 8.419, 22.632], [6.727, 7.586, 14.933], [9.701, 6.566, 20.885], [4.88, 3.224, 21.016], [5.28, 1.561, 19.154], [6.209, 8.416, 22.818], [5.098, 3.164, 23.112], [0.943, 3.15, 19.292], [10.114, 3.207, 20.97], [6.211, 1.413, 22.825], [1.709, 4.993, 19.158], [10.352, 6.666, 23.1], [3.5, 8.561, 20.428], [8.984, 6.668, 24.57], [6.541, 10.163, 24.636], [7.686, 8.417, 24.204], [8.937, 4.917, 22.617], [5.885, 6.748, 19.09], [1.286, 3.165, 24.638], [8.982, 10.168, 24.58], [3.683, 1.412, 22.631], [10.387, 8.416, 18.99], [1.028, 10.186, 19.041], [4.806, 6.69, 20.931], [7.688, 1.414, 24.208], [10.348, 10.168, 23.105], [3.731, 3.161, 24.588], [9.769, 4.586, 16.656], [8.764, 1.256, 20.499], [6.211, 4.916, 22.818], [6.542, 3.169, 24.633], [1.289, 6.663, 24.633], [6.991, 5.2, 19.891], [8.982, 3.167, 24.573], [1.348, 6.932, 18.485], [3.683, 4.911, 22.631], [6.321, 10.082, 19.27], [0.965, 1.416, 22.823], [6.543, 6.667, 24.631], [7.604, 10.116, 20.852], [4.913, 8.531, 18.962], [6.42, 6.352, 17.264], [0.757, 0.327, 17.065], [3.509, 5.402, 15.846], [3.104, 9.221, 14.801], [8.075, 3.716, 13.43], [0.872, 3.456, 12.738], [0.02, 1.157, 14.099], [3.653, 10.224, 16.149], [2.232, 4.914, 14.584], [6.822, 3.278, 17.743], [1.455, 9.696, 14.576], [3.599, 3.788, 16.53], [2.06, 2.227, 14.547], [7.641, 9.104, 15.715], [2.362, 8.699, 18.578], [10.404, 8.073, 11.876], [7.383, 8.054, 19.415], [4.682, 4.784, 19.018], [7.89, 0.76, 18.671], [7.548, 2.918, 20.483], [2.51, 1.695, 16.641], [9.311, 1.419, 17.091], [6.09, 3.433, 19.301], [8.748, 8.111, 16.546], [9.464, 4.34, 18.633]]}, "notes_on_the_results": {"known_limit": "Where our DFT code holds a lanthanide's 4f shell in the core, it uses pslibrary's PAW files with an added f projector. That projector was set by agreement with VASP, so a repeat in VASP isn't wholly independent. "}, "run_times": ["melt and quench of 2 cells with the learned potential PET-MAD, 64 runs (170 atoms): 2,822 to 5,839 s each on 4 vCPUs (AMD EPYC, Intel Xeon).", "r²SCAN relaxation in our DFT code, 128 runs (170 atoms): 163 to 1,241 s each on 16 vCPUs (AMD EPYC, Intel Xeon).", "HSE06 single point in our DFT code, 3 runs (170 atoms): 606 to 1,069 s each on 16 vCPUs (AMD EPYC, Intel Xeon)."]}